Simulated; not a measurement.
{"material": "amorphous Hf₅₇Al₃₁Zr₁₂ oxide", "family": "amorphous high-κ oxides", "design": {"base": "Hf", "second": "Zr", "second_percent": 12, "third": "Al", "third_percent": 31, "fourth": null, "fourth_percent": 0, "nitrogen": 0}, "nominal_atomic_percent": {"Al": 10.9, "Hf": 20.04, "O": 64.85, "Zr": 4.22}, "method": "The learned potential PET-MAD-S 1.6 cooled 6 melts of about 100 atoms (starting temperature 4000 to 4400 K) at 88 to 98 K/ps, with its pressure corrected to DFT's, to 45% of their starting temperature, and then to 300 K in a few ps. r²SCAN+rVV10 then relaxed each glass's atoms and volume at 0 K. Springs kept the hot anions from pairing. So fast a quench leaves more disorder than a real glass has, and the composition may really crystallise or unmix. VASP then calculated the cells in r²SCAN+rVV10 at one k-point, without spin. A cell counts as relaxed if no force is over 0.15 eV/Å. A learned potential proposes how the ions follow a strain or a field, and directions in which it slides are pinned. That can leave one cell's modulus a fifth too high. The moduli are Voigt's averages, an upper bound. Neighbours are counted within 1.32 times the cation's usual distance to its three nearest anions, and their means are over the cations. The mean bond length averages each kind of bond's median. The formation energy is from the elements' crystals and molecules, whose runs had their own cutoff and k-meshes, with no correction. The electrons' responses are plain r²SCAN's. The spectrum is of independent electrons on a finer mesh, with the empty bands raised by HSE06's shift. Tauc's line is fitted where α is 30,000 to 200,000 per cm, and no gap is given where it ends well below the cells' lowest transitions. The index is at 633 nm, from ε∞ in a finite field, with that spectrum's dispersion.", "check_against_measurements": {"summary": "Against measurements on dense films and bulk glasses of oxides and oxynitrides, this method's mean error, and its root-mean-square error in a change, were: density 1% low and 5% (45 cases); Young's modulus 18% low and 21% (29 cases); index 1% high and 3% (34 cases); dielectric constant κ 3% low and 37% (76 cases); Tauc gap 13% low and 23% (31 cases, and 1 with no value). Over amorphous materials of all sorts, they were 1% high and 2% for 50 bond lengths, and 1% high and 13% for 53 coordination numbers. No formation energy or thermal conductivity was compared.", "properties": {"density": {"bar": "met", "least_change_taken_as_resolved": "12%"}, "Young's modulus": {"bar": "missed, with an error in a change of 21% (23% among films), against a bar of 11% and 64% for predicting no change", "least_change_taken_as_resolved": "26%"}, "refractive index": {"bar": "missed, with an error in a change of 4.1% among films, against a bar of 3.5% and 19% for predicting no change", "least_change_taken_as_resolved": "7%"}, "dielectric constant κ": {"bar": "missed, with an error in a change of 37% (45% among films), against a bar of 15% and 90% for predicting no change", "least_change_taken_as_resolved": "57%"}, "Tauc gap": {"bar": "missed, with an error in a change of 23%, against a bar of 9% and 39% for predicting no change", "least_change_taken_as_resolved": "26%"}, "mean bond length": {"bar": "missed, with an error in a change of 2.7% among films, against a bar of 2% and 22% for predicting no change", "least_change_taken_as_resolved": "4%"}, "mean coordination number": {"bar": "missed, with an error in a change of 13% (15% among films), against a bar of 10% and 69% for predicting no change", "least_change_taken_as_resolved": "17%"}}}, "density_g_per_cm3": {"mean": 7.548, "standard_error": 0.042, "cells": 6}, "youngs_modulus_gpa": {"mean": 152.738, "standard_error": 8.988, "cells": 6}, "refractive_index": {"mean": 2.012, "standard_error": 0.004, "cells": 4}, "static_dielectric_constant": {"mean": 17.634, "standard_error": 0.425, "cells": 4}, "tauc_gap_ev": {"mean": 5.41, "standard_error": 0.028, "cells": 4}, "mean_coordination": {"mean": 5.948, "standard_error": 0.06, "cells": 6}, "mean_bond_length_angstrom": {"mean": 2.041, "standard_error": 0.003, "cells": 6}, "formation_energy_ev_per_atom": {"mean": -3.578, "standard_error": 0.003, "cells": 6}, "reuss_lower_bound_on_youngs_modulus_gpa": 135.832, "neighbours": {"Al": {"O": {"number": 4.636, "median_distance_angstrom": 1.811}}, "Hf": {"O": {"number": 6.533, "median_distance_angstrom": 2.111}}, "O": {"Al": {"number": 0.787, "median_distance_angstrom": 1.811}, "Hf": {"number": 2.015, "median_distance_angstrom": 2.111}, "Zr": {"number": 0.424, "median_distance_angstrom": 2.134}}, "Zr": {"O": {"number": 6.6, "median_distance_angstrom": 2.134}}}, "spectrum": {"note": "Near and below the gap it includes the defect states that so fast a quench leaves.", "photon_energy_ev": [4.4, 4.9, 5.4, 5.9, 6.4, 6.9, 7.4, 7.9, 8.4], "epsilon_2": [0.0, 0.0, 0.032, 0.254, 0.876, 1.908, 3.174, 4.135, 4.577]}, "notes_on_the_results": {"remarks": ["HSE06's highest filled and lowest empty levels at Γ, which may be a defect's, lie 5.12, 5.29, 5.29, 5.34 eV apart in the cells. It puts the six levels on each side of the gap 1.15 eV further apart, on average, than r²SCAN does.", "Tauc's line is fitted to the cells' mean r²SCAN spectrum of independent electrons, raised by that much, where α is 30,000 to 200,000 cm⁻¹. α first reaches 10,000 cm⁻¹ at 5.60 eV and 100,000 cm⁻¹ at 6.35 eV.", "The cells' own indices are 2.010, 2.022, 2.014, 2.001, and those cells' mean density is 7.503 g/cm³."]}, "run_times": ["melt and quench on the learned potential PET-MAD-S 1.6 (with VASP's single points, to correct its pressure), 6 runs (97 to 102 atoms): 7,576 to 8,475 s each on 4 vCPUs (AMD EPYC).", "r²SCAN+rVV10 relaxation in VASP, 6 runs (97 to 102 atoms): 282 to 1,108 s each on 16 vCPUs (AMD EPYC, Intel Xeon).", "r²SCAN response to a field in VASP, 4 runs (97 to 102 atoms): 874 to 1,851 s each on 16 vCPUs (AMD EPYC, Intel Xeon).", "r²SCAN+rVV10 force constants in VASP, 4 runs (97 to 102 atoms): 512 to 4,314 s each on 16 vCPUs (AMD EPYC, Intel Xeon).", "r²SCAN+rVV10 elastic constants in VASP, 6 runs (97 to 102 atoms): 916 to 1,332 s each on 16 vCPUs (AMD EPYC, Intel Xeon).", "HSE06 levels in VASP, 4 runs (97 to 102 atoms): 140 to 232 s each on 16 vCPUs (AMD EPYC, Intel Xeon).", "r²SCAN optical spectrum in VASP, 4 runs (97 to 102 atoms): 481 to 895 s each on 16 vCPUs (AMD EPYC)."]}